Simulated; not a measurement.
{"formula": "BaMgAuZn2", "space_group": "Imm2", "property": "Mössbauer parameters", "of": {"nucleus": "197Au"}, "method": {"name": "r²SCAN", "program": "dft", "known_error": "Those of linear gold(I) were 11 to 38% too small, and those of square-planar gold(III) up to 1.9 mm/s off, most of all where the measured one is near zero."}, "notes": ["Spin–orbit coupling is left out, which can move the gradients at and beside Au. In our tests it moved some heavy elements' by next to nothing, and Bi's in Bi₂Se₃ by over half.", "Where the asymmetry is near 1, the signs and Vzz's axis say little.", "The line was fitted to shifts from −1.47 to +2.45 mm/s, so one outside that range may be further off."], "structure": {"cell": {"a": 4.319, "b": 4.537, "c": 12.071}, "sites": [["Ba", "2a", 0, 0, 0], ["Mg", "2b", 0, 0.5, 0.2474], ["Au", "2a", 0, 0, 0.6113], ["Zn", "2a", 0, 0, 0.3791], ["Zn", "2b", 0, 0.5, 0.7505]], "relaxed_in": "r²SCAN", "starting_structure": "a calculated one from the Alexandria database"}, "values": {"sites": {"Au": {"isomer_shift_mm_per_s": null, "quadrupole_splitting_mm_per_s": -1.99, "Vzz_1e21_V_per_m2": -16.8, "asymmetry": 0.86, "Vzz_axis": "along c (towards a neighbouring Zn)"}}}, "ground_state": {"method": "r²SCAN", "program": "dft", "energy_above_hull_meV_per_atom": 75, "magnetic_order": "none"}, "notes_on_the_results": {"notes": ["The parameters are for atoms at rest. Velocities are for the γ ray of 77.3 keV. The splitting has the sign of eQVzz, for the ground level's tabulated quadrupole moment Q of +547 mb (Stone, IAEA, INDC(NDS)-0833, 2021).", "At Au the isomer shift comes out as +6.02 mm/s.", "By Löwdin's projections in the DFT code, Au's d orbitals hold 9.77 electrons, and dxy + dx²−y² − (dxz + dyz)/2 − dz² is −0.01, with z along the axis of Vzz. These counts move charge from anions to cations, so they compare only between sites with like neighbours, and to about 0.03 electron. A positive imbalance makes Vzz more positive, but uneven p orbitals, which aren't counted, often outweigh it.", "The isomer shift is against a source in Pt, from the density at the nucleus by a straight line that is fitted to the measured shifts of 12 sites. It misses those by nearly a fifth of their range, so the shift isn't given as a value."]}, "run_times": {"this_property": ["r²SCAN single point with electric field gradients (5 atoms, 3,600 k-points): 57 s on 4 vCPUs (Intel Xeon).", "r²SCAN single point with electric field gradients on a coarser k-mesh as a check (5 atoms, 1,600 k-points): 1.8 min on 4 vCPUs (Intel Xeon).", "r²SCAN single point (5 atoms, 864 k-points): 29 s on 4 vCPUs (AMD EPYC).", "Together these used 13 vCPU-minutes."]}}